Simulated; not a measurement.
{"formula": "Cs3Sr2PaSe6", "space_group": "C2/m", "property": "spin–orbit splittings at the band edges", "method": {"name": "r²SCAN with spin–orbit coupling", "program": "dft", "known_error": "In our tests on 11 semiconductors with no atom heavier than tellurium, r²SCAN's split-off energies were typically 5% under the measured ones (in Carrier and Wei, arXiv:cond-mat/0403409), while its gaps are usually too narrow, and its spin splittings have had only one test against measurement (Sakano et al., arXiv:1205.3005)."}, "notes": ["The bands, and so the gap, were made self-consistent with spin–orbit coupling, with no atom moved.", "The crystal has an inversion, which with time reversal keeps every level twofold, so no band's spins are split.", "Coordinates of k are in the reciprocal axes of the conventional cell.", "The remaining notes are on the crystal's structure and ground state.", "Few compounds of Pa have been made, so a missing competing phase is likelier than usual.", "The gap in r²SCAN+rVV10 is typically 20 to 30% too narrow, by our tests.", "With spin–orbit coupling a gap in r²SCAN+rVV10 is usually too narrow, so it needn't be nearer the real one than the gap without."], "values": {"r²SCAN_gap_without_the_coupling_eV": 2.0, "r²SCAN_gap_with_the_coupling_eV": 1.85, "valence_top_at": "near k = (0.13, 1, 0.33)", "conduction_bottom_at": "zone-boundary point k = (0, 0, 0.5)", "valence_spin_splitting_meV": 0, "valence_spin_splitting_coefficient_α_eV_Å": 0, "conduction_spin_splitting_meV": 0, "conduction_spin_splitting_coefficient_α_eV_Å": 0}, "structure": {"cell": {"a": 7.664, "b": 13.236, "c": 8.65, "beta": 107.01}, "sites": [["Cs", "2a", 0, 0, 0], ["Cs", "4g", 0, 0.3236, 0], ["Sr", "4h", 0, 0.1656, 0.5], ["Pa", "2d", 0, 0.5, 0.5], ["Se", "4i", 0.2643, 0, 0.6955], ["Se", "8j", 0.2146, 0.3487, 0.6905]], "relaxed_in": "r²SCAN+rVV10", "starting_structure": "a calculated one from the Alexandria database"}, "ground_state": {"method": "r²SCAN+rVV10", "program": "dft", "energy_above_hull_meV_per_atom": 0, "magnetic_order": "none"}, "notes_on_the_results": {"notes": ["Without the coupling, neither edge is a threefold level that lies clear of the other bands, so no split-off energy is given."]}, "run_times": {"this_property": ["r²SCAN single point, 2 runs (12 atoms): 16 s (3×3×3 k-mesh) and 32 s (100 k-points) on 4 vCPUs (Intel Xeon).", "r²SCAN single point with band energies, 2 runs (12 atoms, 3×3×3 k-mesh): 9 s (bands at 73 k-points) and 13 s (bands at 55 k-points) on 16 vCPUs (AMD EPYC).", "r²SCAN single point with band energies (12 atoms, 3×3×3 k-mesh, bands at 22 k-points): 24 s on 4 vCPUs (Intel Xeon).", "r²SCAN+SOC single point with band energies (12 atoms, 3×3×3 k-mesh, with a search for the band edges over many further k-points): 14 s on 16 vCPUs (AMD EPYC).", "Together these used 14 vCPU-minutes."]}}